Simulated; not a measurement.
{"series": "Reduction of Ni(III) with only water's ligands, at a net charge of q, to Ni(II), with a proton for each electron", "what_changes": "the net charge q, by protons", "about": "These values are gathered from the members' own records, and the series may have further members that aren't given here. A pair of members is compared in the methods that have both. The methods disagree on it if two put it in opposite orders, each by more than any stated margin, and it's otherwise too close to tell if one is within that margin. Signs are counted likewise. A percentage is null where the mean size is within the margin. Agreement between methods doesn't show that they're right.", "quantities": [{"quantity": "standard potential against the hydrogen electrode, in V, with 12 outer waters", "methods_and_checks": ["Single points in def2-TZVPD and SMD water, with any CCSD(T) in a local approximation (DLPNO) and near its basis limit, on B3LYP-D4's structures and vibrations of the lowest forms that a learned potential proposed, at 25 °C. Any CCSD(T) has ωB97M-V's outer waters. All methods share their arrangements, which scatter by about 6 kJ/mol a solute, so small differences between members may be chance. Against 76 potentials that were measured, or follow from measured constants, ωB97M-V's values with 12 outer waters were 0.20 V off on average (34% of their mean size), with a mean error of +0.12. The other methods' average misses were: PBE0-D3(BJ) 0.19, r²SCAN-D4 0.31, CCSD(T) 0.08 (on 12). Between like-charged cases that differ only in the ion or the ligand, the 104 changes were off by 35% of their measured mean size, and 96% of the 83 of 0.2 V or more had the right sign. Within one oxidation state, the 46 changes were off by 14% of their measured mean size, and 100% of the 35 of 0.2 V or more had the right sign. The check of ωB97M-V, whose marks were 0.3 V, 50% and 85%, was passed."], "members": [{"member": "q = +2", "note": "[Ni(OH)(H₂O)₅]²⁺ + H⁺ + e⁻ ⇌ [Ni(H₂O)₆]²⁺. For a cluster of [Ni(OH)(H₂O)₅]²⁺: Its OH has a spin population of 1.0 in ωB97M-V, and so is largely a radical. The centre's oxidation state is only formal. Its record lists a doubt.", "ωB97M-V": 2.68, "PBE0-D3(BJ)": 2.58, "r²SCAN-D4": 2.19}, {"member": "q = +1", "note": "[Ni(OH)₂(H₂O)₄]⁺ + H⁺ + e⁻ ⇌ [Ni(OH)(H₂O)₅]⁺.", "ωB97M-V": 2.5, "PBE0-D3(BJ)": 2.43, "r²SCAN-D4": 1.69}, {"member": "q = 0", "note": "[Ni(OH)₃(H₂O)₃] + H⁺ + e⁻ ⇌ [Ni(OH)₂(H₂O)₄].", "ωB97M-V": 2.12, "PBE0-D3(BJ)": 2.06, "r²SCAN-D4": 1.34}], "agreement": {"margin": 0.05, "all methods": {"on_each_member's_sign": {"agree": 3, "disagree": 0}, "on_each_pair's_order": {"agree": 3, "disagree": 0}}, "PBE0-D3(BJ) against ωB97M-V": {"on_each_member's_sign": {"agree": 3, "disagree": 0}, "on_each_pair's_order": {"agree": 3, "disagree": 0}, "mean_difference": -0.0767, "mean_absolute_difference_as_percent_of_the_mean_size": 3.2, "mean_absolute_difference_in_changes_between_members_as_percent_of_their_mean_size": 7.1}, "r²SCAN-D4 against ωB97M-V": {"on_each_member's_sign": {"agree": 3, "disagree": 0}, "on_each_pair's_order": {"agree": 3, "disagree": 0}, "mean_difference": -0.693, "mean_absolute_difference_as_percent_of_the_mean_size": 28.5, "mean_absolute_difference_in_changes_between_members_as_percent_of_their_mean_size": 57.1}}}, {"quantity": "standard potential against the hydrogen electrode, in V, with no outer waters", "methods_and_checks": ["Single points in def2-TZVPD and SMD water, with any CCSD(T) in a local approximation (DLPNO) and near its basis limit, on B3LYP-D4's structures and vibrations of the lowest forms that a learned potential proposed, at 25 °C. Each species' form was chosen by ωB97M-V, allowing for outer waters, and so needn't be its lowest without them, or in another method. Against 76 potentials that were measured, or follow from measured constants, ωB97M-V's values with no outer waters were 0.47 V off on average (83% of their mean size), with a mean error of +0.43. The other methods' average misses were: PBE0-D3(BJ) 0.36, r²SCAN-D4 0.27, LC-ωPBE-D3(BJ) 0.44, CCSD(T) 0.29 (on 12). Between like-charged cases that differ only in the ion or the ligand, the 104 changes were off by 29% of their measured mean size, and 99% of the 83 of 0.2 V or more had the right sign. Within one oxidation state, the 46 changes were off by 18% of their measured mean size, and 100% of the 35 of 0.2 V or more had the right sign. The check of ωB97M-V, whose marks were 0.3 V, 50% and 85%, was missed."], "members": [{"member": "q = +2", "note": "[Ni(OH)(H₂O)₅]²⁺ + H⁺ + e⁻ ⇌ [Ni(H₂O)₆]²⁺. For [Ni(OH)(H₂O)₅]²⁺: Its OH has a spin population of 1.0 in ωB97M-V, and so is largely a radical. The centre's oxidation state is only formal. Its record lists a doubt.", "ωB97M-V": 2.82, "PBE0-D3(BJ)": 2.72, "r²SCAN-D4": 2.3, "LC-ωPBE-D3(BJ)": 2.79}, {"member": "q = +1", "note": "[Ni(OH)₂(H₂O)₄]⁺ + H⁺ + e⁻ ⇌ [Ni(OH)(H₂O)₅]⁺.", "ωB97M-V": 2.42, "PBE0-D3(BJ)": 2.29, "r²SCAN-D4": 1.6, "LC-ωPBE-D3(BJ)": 2.32}, {"member": "q = 0", "note": "[Ni(OH)₃(H₂O)₃] + H⁺ + e⁻ ⇌ [Ni(OH)₂(H₂O)₄].", "ωB97M-V": 1.85, "PBE0-D3(BJ)": 1.73, "r²SCAN-D4": 1.04, "LC-ωPBE-D3(BJ)": 1.74}], "agreement": {"margin": 0.05, "all methods": {"on_each_member's_sign": {"agree": 3, "disagree": 0}, "on_each_pair's_order": {"agree": 3, "disagree": 0}}, "PBE0-D3(BJ) against ωB97M-V": {"on_each_member's_sign": {"agree": 3, "disagree": 0}, "on_each_pair's_order": {"agree": 3, "disagree": 0}, "mean_difference": -0.117, "mean_absolute_difference_as_percent_of_the_mean_size": 4.9, "mean_absolute_difference_in_changes_between_members_as_percent_of_their_mean_size": 3.1}, "r²SCAN-D4 against ωB97M-V": {"on_each_member's_sign": {"agree": 3, "disagree": 0}, "on_each_pair's_order": {"agree": 3, "disagree": 0}, "mean_difference": -0.717, "mean_absolute_difference_as_percent_of_the_mean_size": 30.3, "mean_absolute_difference_in_changes_between_members_as_percent_of_their_mean_size": 30.9}, "LC-ωPBE-D3(BJ) against ωB97M-V": {"on_each_member's_sign": {"agree": 3, "disagree": 0}, "on_each_pair's_order": {"agree": 3, "disagree": 0}, "mean_difference": -0.08, "mean_absolute_difference_as_percent_of_the_mean_size": 3.4, "mean_absolute_difference_in_changes_between_members_as_percent_of_their_mean_size": 8.2}}}]}